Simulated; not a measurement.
{"formula": "CsNa2TlI4", "space_group": "P2/m", "property": "spin–orbit splittings at the band edges", "method": {"name": "r²SCAN with spin–orbit coupling", "program": "dft", "known_error": "In our tests on 11 semiconductors with no atom heavier than tellurium, r²SCAN's split-off energies were typically 5% under the measured ones (in Carrier and Wei, arXiv:cond-mat/0403409), while its gaps are usually too narrow, and its spin splittings have had only one test against measurement (Sakano et al., arXiv:1205.3005)."}, "notes": ["The bands, and so the gap, were made self-consistent with spin–orbit coupling, with no atom moved.", "The crystal has an inversion, which with time reversal keeps every level twofold, so no band's spins are split.", "The ground state's gap with the coupling is from another run, whose band edges were sought in another way.", "Coordinates of k are in the reciprocal axes of the conventional cell.", "The remaining notes are on the crystal's structure and ground state.", "Without spin–orbit coupling, the gap in r²SCAN+rVV10 of a halide of Tl or Pb is typically about 10% too narrow.", "With spin–orbit coupling a gap in r²SCAN+rVV10 is usually too narrow, so it needn't be nearer the real one than the gap without."], "structure": {"cell": {"a": 8.245, "b": 4.739, "c": 8.672, "beta": 108.26}, "sites": [["Cs", "1a", 0, 0, 0], ["Na", "1f", 0, 0.5, 0.5], ["Na", "1g", 0.5, 0, 0.5], ["Tl", "1e", 0.5, 0.5, 0], ["I", "2m", 0.2513, 0, 0.7173], ["I", "2n", 0.2758, 0.5, 0.2922]], "relaxed_in": "r²SCAN+rVV10", "starting_structure": "a calculated one from the Alexandria database"}, "values": {"r²SCAN_gap_without_the_coupling_eV": 3.44, "r²SCAN_gap_with_the_coupling_eV": 3.05, "valence_top_at": "zone-boundary point k = (0, 0, 0.5)", "conduction_bottom_at": "zone-boundary point k = (0.5, 0.5, −0.5)", "valence_spin_splitting_meV": 0, "valence_spin_splitting_coefficient_α_eV_Å": 0, "conduction_spin_splitting_meV": 0, "conduction_spin_splitting_coefficient_α_eV_Å": 0}, "ground_state": {"method": "r²SCAN+rVV10", "program": "dft", "energy_above_hull_meV_per_atom": 44, "magnetic_order": "none"}, "notes_on_the_results": {"notes": ["Without the coupling, neither edge is a threefold level that lies clear of the other bands, so no split-off energy is given."]}, "run_times": {"this_property": ["r²SCAN single point, 2 runs (8 atoms): 9 s (32 k-points) and 15 s (120 k-points) on 4 vCPUs.", "r²SCAN single point with band energies (8 atoms, 32 k-points, bands at 89 k-points): 11 s on 16 vCPUs (Intel Xeon).", "r²SCAN single point with band energies, 2 runs (8 atoms, 32 k-points): 15 s (bands at 15 k-points) and 29 s (bands at 52 k-points) on 4 vCPUs.", "r²SCAN+SOC single point with band energies (8 atoms, 32 k-points, with a search for the band edges over many further k-points): 15 s on 16 vCPUs (Intel Xeon).", "Together these used 11 vCPU-minutes."]}}